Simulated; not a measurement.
{"formula": "Na2SrGeS4", "space_group": "R3c", "property": "relaxed structure and ground state", "method": {"name": "r²SCAN", "program": "VASP 6.6.1", "in_general": "The crystal is relaxed with density functional theory in VASP, a plane-wave PAW code, using r²SCAN, a meta-GGA functional, with spin. DFT starts from a learned potential's guess (PET-MAD or PET-OMat) where that lies near the starting structure, and from the starting structure too where the guess goes far. A few collinear magnetic orders are tried wherever a moment survives, and the relaxation keeps the starting symmetry unless such an order lowers it. All this is at 0 K, for perfectly ordered crystals, without zero-point energy, spin–orbit coupling, a Hubbard U or long-range dispersion forces. VASP gives the energies, forces and stresses, and our own optimiser moves the atoms and the cell, with the stress corrected for the finite cutoff."}, "values": {"volume_Å3_per_atom": 23.34, "density_g_per_cm3": 2.97, "formation_energy_eV_per_atom": -1.39, "cohesive_energy_eV_per_atom": 3.83, "band_gap_eV": 3.16, "least_direct_gap_eV": 3.16, "magnetic_order": "none"}, "structure": {"cell": {"a": 23.646, "c": 6.942}, "sites": [["Na", "18b", 0.0064, 0.4647, 0], ["Na", "18b", 0.0672, 0.3582, 0.8131], ["Sr", "18b", 0.1451, 0.0103, 0.2737], ["Ge", "18b", -0.0003, 0.1911, 0.7776], ["S", "18b", 0.002, 0.2535, 0.5316], ["S", "18b", 0.0082, 0.1064, 0.6819], ["S", "18b", 0.0743, 0.2537, 0.9914], ["S", "18b", 0.1852, 0.4256, 0.6112]], "relaxed_in": "r²SCAN", "starting_structure": "a measured one from the Crystallography Open Database", "before_relaxation": {"space_group": "R3c", "cell": {"a": 23.543, "c": 6.946}, "sites": [["Na", "18b", 0.0043, 0.465, 0], ["Na", "18b", 0.0636, 0.3544, 0.8247], ["Sr", "18b", 0.1475, 0.0087, 0.2852], ["Ge", "18b", 0.0008, 0.1892, 0.7867], ["S", "18b", 0.0023, 0.2504, 0.5418], ["S", "18b", 0.0067, 0.1022, 0.6912], ["S", "18b", 0.0779, 0.2486, 0.9951], ["S", "18b", 0.1849, 0.4273, 0.6203]]}}, "measured": ["Measured at an unlisted temperature: a = 23.543 Å and c = 6.946 Å (Wu et al., Chemical Science, 2019; COD 1550650). The relaxed volume is 0.8% larger. In the measured cell, the relaxed fractional coordinates put every atom within 0.19 Å of its measured place."], "notes_on_the_results": {"notes": ["Relaxed Na₂SrGeS₄: space group R3c, 48 atoms in the primitive cell, 23.34 Å³ per atom, 2.97 g/cm³", "Neighbours: Na1 has 6 S at 2.81 to 2.99 Å [NaS₆ octahedron, angles 78 to 99°]. Na2 has 6 S at 2.80 to 3.27 Å. Sr has 7 S at 2.99 to 3.22 Å. Ge has 4 S (2 at 2.21, 1 at 2.22 and 1 at 2.24 Å) [GeS₄ tetrahedron, angles 103 to 114°]. S1 has 1 Ge at 2.24 Å, 5 Na at 2.88 to 3.27 Å and 1 Sr at 3.22 Å. S2 has 1 Ge at 2.21 Å and 3 Sr (1 at 2.99, 1 at 3.03 and 1 at 3.05 Å). S3 has 1 Ge at 2.21 Å, 4 Na at 2.83 to 3.11 Å and 1 Sr at 3.18 Å. S4 has 1 Ge at 2.22 Å, 3 Na (1 at 2.80, 1 at 2.81 and 1 at 2.99 Å) and 2 Sr at 3.12 and 3.13 Å. The shortest Na–Na distance is 3.34 Å, Na–Ge 3.41 Å, Na–Sr 3.65 Å and Sr–Ge 3.66 Å.", "DFT ends in this structure both from the starting structure and from a learned potential's guess.", "Formation energy: −1.390 eV per atom, from bcc Na (space group Im-3m), fcc Sr (space group Fm-3m, ferromagnetic in r²SCAN, unlike the real metal; the moments lower it by about 8 meV per atom), Ge (space group Fd-3m) and orthorhombic S₈ (space group Fddd).", "Magnetism: no moments survive from a start with parallel spins.", "Band gap (r²SCAN): 3.16 eV, direct, at Γ."]}, "run_times": {"this_calculation": ["The learned potential PET-MAD, first guess at the structure, which DFT may not use (48 atoms): 16 s on 4 vCPUs (Intel Xeon).", "VASP, r²SCAN single point, 3 runs (48 atoms): from 8.0 min to 12 min (both of those: 5 k-points, spin-polarised, light settings) on 16 vCPUs, summing to 31 min.", "The learned potential PET-OMat, finite-difference Hessian to precondition DFT's relaxation, 2 runs (48 atoms): 15 to 17 s each on 4 vCPUs (Intel Xeon).", "VASP, r²SCAN relaxation, 2 runs (48 atoms): 23 min (5 k-points, 3 steps) and 37 min (4 k-points, 6 steps) on 16 vCPUs (AMD EPYC).", "VASP, r²SCAN single point with band energies (48 atoms, 8 k-points, bands at 29 k-points): 29 min on 16 vCPUs (Intel Xeon).", "Together these used 32 vCPU-hours."]}}